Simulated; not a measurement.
{"series": "Ions by the loss of NMe2 from Al(NMe2)X, in the gas", "what_changes": "the ligand X", "about": "These values are gathered from the members' own records, and the series may have further members that aren't given here. A pair of members is compared in the methods that have both. The methods disagree on it if two put it in opposite orders, each by more than any stated margin, and it's otherwise too close to tell if one is within that margin. Signs are counted likewise. A percentage is null where the mean size is within the margin. Agreement between methods doesn't show that they're right.", "quantities": [{"quantity": "the threshold at 0 K of dissociative attachment, with the electron on what is lost, in eV", "methods_and_checks": ["A threshold is the least energy that an electron has to bring for the parts at rest, with no barrier or resonance calculated, and a negative one means that the step gives out energy. Single points in PySCF, in a triple-zeta basis with diffuse functions (quadruple zeta for CCSD(T)), on ωB97X-D3(BJ) structures, with a shared spin–orbit shift and, unless the value is vertical, zero-point energy. A member may never have been made. Each ion has the lowest form that any start reached. Other isomers weren't searched for, and may lie lower. Thresholds of attachment aren't checked against measurements."], "members": [{"member": "e⁻ + AlH(NMe2) → AlH + NMe2⁻ (X = H)", "ωB97M-V": 1.84, "PBE0-D3(BJ)": 2.12, "r²SCAN-D4": 2.22, "B2GP-PLYP-D3(BJ)": 2.09, "CCSD(T)": 2.0}, {"member": "e⁻ + AlMe(NMe2) → AlMe + NMe2⁻ (X = Me)", "ωB97M-V": 1.75, "PBE0-D3(BJ)": 2.01, "r²SCAN-D4": 2.1, "B2GP-PLYP-D3(BJ)": 1.97, "CCSD(T)": 1.89}, {"member": "e⁻ + AlCl(NMe2) → AlCl + NMe2⁻ (X = Cl)", "ωB97M-V": 1.22, "PBE0-D3(BJ)": 1.52, "r²SCAN-D4": 1.62, "B2GP-PLYP-D3(BJ)": 1.5, "CCSD(T)": 1.42}, {"member": "e⁻ + Al(NMe2)2 → Al(NMe2) + NMe2⁻ (X = NMe2, dimethylamido)", "ωB97M-V": 1.33, "PBE0-D3(BJ)": 1.57, "r²SCAN-D4": 1.66, "B2GP-PLYP-D3(BJ)": 1.55, "CCSD(T)": 1.5}], "agreement": {"margin": 0.05, "all methods": {"on_each_member's_sign": {"agree": 4, "disagree": 0}, "on_each_pair's_order": {"agree": 5, "disagree": 0, "too_close_to_tell": 1}}, "PBE0-D3(BJ) against ωB97M-V": {"on_each_member's_sign": {"agree": 4, "disagree": 0}, "on_each_pair's_order": {"agree": 5, "disagree": 0, "too_close_to_tell": 1}, "mean_difference": 0.27, "mean_absolute_difference_as_percent_of_the_mean_size": 17.6, "mean_absolute_difference_in_changes_between_members_as_percent_of_their_mean_size": 8.8}, "r²SCAN-D4 against ωB97M-V": {"on_each_member's_sign": {"agree": 4, "disagree": 0}, "on_each_pair's_order": {"agree": 5, "disagree": 0, "too_close_to_tell": 1}, "mean_difference": 0.365, "mean_absolute_difference_as_percent_of_the_mean_size": 23.8, "mean_absolute_difference_in_changes_between_members_as_percent_of_their_mean_size": 10.5}, "B2GP-PLYP-D3(BJ) against ωB97M-V": {"on_each_member's_sign": {"agree": 4, "disagree": 0}, "on_each_pair's_order": {"agree": 5, "disagree": 0, "too_close_to_tell": 1}, "mean_difference": 0.242, "mean_absolute_difference_as_percent_of_the_mean_size": 15.8, "mean_absolute_difference_in_changes_between_members_as_percent_of_their_mean_size": 9.2}, "CCSD(T) against ωB97M-V": {"on_each_member's_sign": {"agree": 4, "disagree": 0}, "on_each_pair's_order": {"agree": 6, "disagree": 0}, "mean_difference": 0.167, "mean_absolute_difference_as_percent_of_the_mean_size": 10.9, "mean_absolute_difference_in_changes_between_members_as_percent_of_their_mean_size": 8.3}}}, {"quantity": "the threshold at 0 K of dissociative ionisation, in eV", "methods_and_checks": ["A threshold is the least energy that an electron has to bring for the parts at rest, with no barrier or resonance calculated, and a negative one means that the step gives out energy. Single points in PySCF, in a triple-zeta basis with diffuse functions (quadruple zeta for CCSD(T)), on ωB97X-D3(BJ) structures, with a shared spin–orbit shift and, unless the value is vertical, zero-point energy. A member may never have been made. Each ion has the lowest form that any start reached. Other isomers weren't searched for, and may lie lower. The check that follows covers only the members that are marked as within it. On 16 measured thresholds of dissociative ionisation (of halomethanes, three hydrides and three carbonyls), ωB97M-V is off by a mean of 0.25 eV (2.1%), which passes the limit of 3% that was set beforehand, as do its trends."], "members": [{"member": "e⁻ + AlH(NMe2) → AlH⁺ + NMe2 + 2 e⁻ (X = H)", "ωB97M-V": 10.51, "PBE0-D3(BJ)": 10.64, "r²SCAN-D4": 10.63, "B2GP-PLYP-D3(BJ)": 10.66, "CCSD(T)": 10.8}, {"member": "e⁻ + AlMe(NMe2) → AlMe⁺ + NMe2 + 2 e⁻ (X = Me)", "ωB97M-V": 9.95, "PBE0-D3(BJ)": 10.05, "r²SCAN-D4": 10.05, "B2GP-PLYP-D3(BJ)": 10.11, "CCSD(T)": 10.25}, {"member": "e⁻ + AlCl(NMe2) → AlCl⁺ + NMe2 + 2 e⁻ (X = Cl)", "ωB97M-V": 10.98, "PBE0-D3(BJ)": 11.05, "r²SCAN-D4": 10.99, "B2GP-PLYP-D3(BJ)": 11.09, "CCSD(T)": 11.18}, {"member": "e⁻ + Al(NMe2)2 → Al(NMe2)⁺ + NMe2 + 2 e⁻ (X = NMe2, dimethylamido)", "note": "ωB97M-V is 0.42 eV from CCSD(T) for this value, so the main value is unsure.", "ωB97M-V": 9.5, "PBE0-D3(BJ)": 9.67, "r²SCAN-D4": 9.77, "B2GP-PLYP-D3(BJ)": 9.8, "CCSD(T)": 9.92}], "agreement": {"margin": 0.05, "all methods": {"on_each_member's_sign": {"agree": 4, "disagree": 0}, "on_each_pair's_order": {"agree": 6, "disagree": 0}}, "PBE0-D3(BJ) against ωB97M-V": {"on_each_member's_sign": {"agree": 4, "disagree": 0}, "on_each_pair's_order": {"agree": 6, "disagree": 0}, "mean_difference": 0.118, "mean_absolute_difference_as_percent_of_the_mean_size": 1.1, "mean_absolute_difference_in_changes_between_members_as_percent_of_their_mean_size": 6.6}, "r²SCAN-D4 against ωB97M-V": {"on_each_member's_sign": {"agree": 4, "disagree": 0}, "on_each_pair's_order": {"agree": 6, "disagree": 0}, "mean_difference": 0.125, "mean_absolute_difference_as_percent_of_the_mean_size": 1.2, "mean_absolute_difference_in_changes_between_members_as_percent_of_their_mean_size": 16.0}, "B2GP-PLYP-D3(BJ) against ωB97M-V": {"on_each_member's_sign": {"agree": 4, "disagree": 0}, "on_each_pair's_order": {"agree": 6, "disagree": 0}, "mean_difference": 0.18, "mean_absolute_difference_as_percent_of_the_mean_size": 1.8, "mean_absolute_difference_in_changes_between_members_as_percent_of_their_mean_size": 11.6}, "CCSD(T) against ωB97M-V": {"on_each_member's_sign": {"agree": 4, "disagree": 0}, "on_each_pair's_order": {"agree": 6, "disagree": 0}, "mean_difference": 0.303, "mean_absolute_difference_as_percent_of_the_mean_size": 3.0, "mean_absolute_difference_in_changes_between_members_as_percent_of_their_mean_size": 13.4}}}, {"quantity": "the threshold at 0 K of dissociative attachment, with the electron on what remains, in eV", "methods_and_checks": ["A threshold is the least energy that an electron has to bring for the parts at rest, with no barrier or resonance calculated, and a negative one means that the step gives out energy. Single points in PySCF, in a triple-zeta basis with diffuse functions (quadruple zeta for CCSD(T)), on ωB97X-D3(BJ) structures, with a shared spin–orbit shift and, unless the value is vertical, zero-point energy. A member may never have been made. Each ion has the lowest form that any start reached. Other isomers weren't searched for, and may lie lower. Thresholds of attachment aren't checked against measurements."], "members": [{"member": "e⁻ + AlH(NMe2) → AlH⁻ + NMe2 (X = H)", "ωB97M-V": 2.25, "PBE0-D3(BJ)": 2.19, "r²SCAN-D4": 2.2, "B2GP-PLYP-D3(BJ)": 2.44, "CCSD(T)": 2.31}, {"member": "e⁻ + AlCl(NMe2) → AlCl⁻ + NMe2 (X = Cl)", "ωB97M-V": 1.68, "PBE0-D3(BJ)": 1.65, "r²SCAN-D4": 1.69, "B2GP-PLYP-D3(BJ)": 1.87, "CCSD(T)": 1.79}], "agreement": {"margin": 0.05, "all methods": {"on_each_member's_sign": {"agree": 2, "disagree": 0}, "on_each_pair's_order": {"agree": 1, "disagree": 0}}, "PBE0-D3(BJ) against ωB97M-V": {"on_each_member's_sign": {"agree": 2, "disagree": 0}, "on_each_pair's_order": {"agree": 1, "disagree": 0}, "mean_difference": -0.045, "mean_absolute_difference_as_percent_of_the_mean_size": 2.3, "mean_absolute_difference_in_changes_between_members_as_percent_of_their_mean_size": 5.3}, "r²SCAN-D4 against ωB97M-V": {"on_each_member's_sign": {"agree": 2, "disagree": 0}, "on_each_pair's_order": {"agree": 1, "disagree": 0}, "mean_difference": -0.02, "mean_absolute_difference_as_percent_of_the_mean_size": 1.5, "mean_absolute_difference_in_changes_between_members_as_percent_of_their_mean_size": 10.5}, "B2GP-PLYP-D3(BJ) against ωB97M-V": {"on_each_member's_sign": {"agree": 2, "disagree": 0}, "on_each_pair's_order": {"agree": 1, "disagree": 0}, "mean_difference": 0.19, "mean_absolute_difference_as_percent_of_the_mean_size": 9.7, "mean_absolute_difference_in_changes_between_members_as_percent_of_their_mean_size": 0.0}, "CCSD(T) against ωB97M-V": {"on_each_member's_sign": {"agree": 2, "disagree": 0}, "on_each_pair's_order": {"agree": 1, "disagree": 0}, "mean_difference": 0.085, "mean_absolute_difference_as_percent_of_the_mean_size": 4.3, "mean_absolute_difference_in_changes_between_members_as_percent_of_their_mean_size": 8.8}}}]}